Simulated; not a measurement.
{"formula": "Sr2MnScSe5", "space_group": "Cmc2_1", "property": "plasma frequency and Fermi velocity", "method": {"name": "r²SCAN+rVV10", "program": "The DFT code and BoltzTraP2 26.3.1", "known_error": "In our tests on 28 metals, its plasma frequencies missed the measured ones by 13% in the median and were mostly too high, most of all in the magnets Fe and FeSn, at 1.7 and 2.6 times the measured."}, "notes": ["BoltzTraP2 interpolated the bands from 273 irreducible k-points. The sums over the Fermi surface are at 300 K, without spin–orbit coupling. The plasma frequency is Drude's, unscreened. All electrons are taken to have one mean free path λ, which isn't calculated. Correlations that make electrons heavier are left out.", "These are the figures of the magnetic order that is given, and can change much with that order.", "The remaining notes are on the crystal's structure and ground state.", "Without a U, r²SCAN+rVV10 can turn an insulating sulfide or selenide with moments into a metal, as r²SCAN did GaV₄S₈ in our tests, though most such metals had no gap in HSE06 either.", "r²SCAN+rVV10 can give a metal moments that are too large, or that the real one lacks, and can choose the wrong order."], "values": {"plasma_frequency_eV": 1.19, "rms_fermi_velocity_1e5_m_per_s": 2.51, "resistivity_times_mean_free_path_1e-16_ohm_m2": 89.7, "lowest_plasma_frequency_eV": 0.43, "highest_plasma_frequency_eV": 1.78, "resistivity_times_mean_free_path_along_best_axis_1e-16_ohm_m2": 39.7, "resistivity_times_mean_free_path_along_worst_axis_1e-16_ohm_m2": 648, "spin_polarisation_of_current_percent": 100}, "structure": {"cell": {"a": 4.048, "b": 17.907, "c": 12.622}, "sites": [["Sr", "4a", 0, 0.1274, 0], ["Sr", "4a", 0, 0.1208, 0.3633], ["Mn", "4a", 0, 0.4419, 0.1121], ["Sc", "4a", 0, 0.2054, 0.7021], ["Se", "4a", 0, 0.0461, 0.7177], ["Se", "4a", 0, 0.2954, 0.3432], ["Se", "4a", 0, 0.3106, 0.0509], ["Se", "4a", 0, 0.3507, 0.683], ["Se", "4a", 0, 0.5006, 0.943]], "relaxed_in": "r²SCAN+rVV10", "starting_structure": "a calculated one from the Alexandria database"}, "ground_state": {"method": "r²SCAN+rVV10", "program": "dft", "energy_above_hull_meV_per_atom": 58, "magnetic_order": "ferromagnetic"}, "notes_on_the_results": {"notes": ["The plasma frequency is 1.78 eV along a, 0.94 along c and 0.43 along b, with a root mean square of 1.19.", "The resistivity times λ is 39.7 × 10⁻¹⁶ Ω m² along a, 149 along c and 648 along b, with a harmonic mean of 89.7.", "The mean plasma frequency is 1.19 eV for the majority spin and 0.00 eV for the minority spin, which add in squares. In these sums the two spins have 0.22 and 0.00 states per eV and atom. With one relaxation time, the current's spin polarisation is 100%, in favour of the majority spin."]}, "run_times": {"this_property": ["r²SCAN+rVV10 single point with band energies, 5 runs (18 atoms, 192 k-points, spin-polarised): from 86 s (bands at 48 k-points) to 4.7 min (bands at 320 k-points) on 16 vCPUs (AMD EPYC), summing to 15 min.", "BoltzTraP2, band interpolation and Boltzmann transport, 3 runs (18 atoms, 8 bands): from 3 s (48 irreducible k-points) to 4 s (273 irreducible k-points) on 4 vCPUs (AMD EPYC), summing to 10 s.", "Together these used 4.1 vCPU-hours."]}}